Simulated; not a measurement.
{"formula": "Ta2Mo2O11", "space_group": "R-3m", "property": "effective masses", "method": {"name": "r²SCAN+rVV10 without spin–orbit coupling or phonons, as the bare bands' conductivity masses, averaged over each edge's carriers at 300 K", "program": "The DFT code and BoltzTraP2 26.3.1"}, "notes": ["A carrier's mass is the harmonic mean over directions.", "The distance to the next band is the least at one k-point, among the states within 0.1 eV of the edge.", "Spin–orbit coupling on its heavy atoms can change the masses markedly.", "Coordinates of k are in the reciprocal axes of the conventional cell.", "The remaining notes are on the crystal's structure and ground state.", "In a wide-gap oxide of Ti, V, Nb, Ta, Mo or W, the gap in r²SCAN+rVV10 is typically 0 to 15% below the measured edge of absorption, by our tests.", "With spin–orbit coupling a gap in r²SCAN+rVV10 is usually too narrow, so it needn't be nearer the real one than the gap without."], "caution": "Some of these results are doubtful; see the notes after them.", "structure": {"cell": {"a": 5.639, "c": 24.923}, "sites": [["Ta", "6c", 0, 0, 0.127], ["Mo", "6c", 0, 0, 0.3842], ["O", "6c", 0, 0, 0.3159], ["O", "9d", 0.5, 0, 0.5], ["O", "18h", 0.1615, 0.8385, 0.0751]], "relaxed_in": "r²SCAN+rVV10", "starting_structure": "a calculated one from the Materials Project"}, "values": {"electron_mass_mₑ": 0.87, "electron_masses_by_direction_mₑ": {"in the ab plane": 0.68, "along c": 1.9}, "electron_density_of_states_mass_mₑ": 1.4, "effective_density_of_conduction_states_at_300_K_per_cm3": 4.2e+19, "conduction_bottom_at": "Γ", "distance_to_the_next_conduction_band_eV": 0.0, "hole_mass_mₑ": 3.4, "hole_masses_by_direction_mₑ": {"in the ab plane": 2.4, "along c": 17}, "hole_density_of_states_mass_mₑ": 8.4, "effective_density_of_valence_states_at_300_K_per_cm3": 6.1e+20, "valence_top_at": "zone-boundary point k = (0, 0, 1.5)", "distance_to_the_next_valence_band_eV": 0.01}, "ground_state": {"method": "r²SCAN+rVV10", "program": "dft", "energy_above_hull_meV_per_atom": 16, "magnetic_order": "none"}, "notes_on_the_results": {"notes": ["Two bands meet at the conduction bottom.", "The valence band comes within 0.02 eV of its top at Γ too."], "on_the_method": {"known_error": "We have no test on bands as narrow as its holes', whose masses depend strongly on the functional, and whose real carriers often hop as small polarons, while in our tests the electrons' masses of 12 semiconductors were 8% off HSE06's."}}, "run_times": {"this_property": ["r²SCAN+rVV10 single point with band energies, 2 runs (15 atoms, 49 k-points): 10 s (bands at 14 k-points) and 11 s (bands at 35 k-points) on 4 vCPUs (AMD EPYC).", "r²SCAN+rVV10 single point with band energies, 4 runs (15 atoms, 49 k-points): from 9 s (bands at 206 k-points) to 16 s (bands at 320 k-points) on 16 vCPUs (AMD EPYC), summing to 53 s.", "BoltzTraP2, band interpolation and Boltzmann transport (15 atoms, 8 bands, 487 irreducible k-points): 15 s on 4 vCPUs (Intel Xeon).", "Together these used 17 vCPU-minutes."]}}